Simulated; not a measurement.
{"formula": "Ti2AlGe3", "space_group": "Amm2", "property": "optical response and colour of a metal", "method": {"name": "r²SCAN", "program": "dft", "known_error": "In our tests on 21 metals, its reflectance near 633 nm missed the measured one by 4 percentage points in the median, but by 19 to 28 in copper, TiN and AuAl₂, and in an earlier test by 38 in VN."}, "notes": ["The spectrum is that of independent particles, without local fields or spin–orbit coupling. The free electrons' damping isn't calculated, but taken as 0.1 eV. The transitions between bands are smeared by 0.1 eV, and their lifetimes, which would smooth peaks and dips, are left out.", "A reflectance is a flat surface's at normal incidence, and the colour is that of its mirror reflection in daylight. They and ε are means over polarisations. The film is free-standing and has that mean ε, and the sunlight is AM1.5G. The sphere is far smaller than the wavelength, and a value for a range is a mean over photon energy. The dip is the lowest clear local minimum from 390 to 750 nm, and its place is only rough.", "The lowest plasmon is taken as the first energy at which ε₁ rises through zero with an ε₂ under 2, or under 5 if that zero is sharp. The strongest peak of energy loss can lie far higher. Over 8 eV ε₁ often grazes zero, so the plasmon can be many eV wide, and another zero could have counted. Its energy hasn't been tested against measurement."], "values": {"unscreened_plasma_energy_of_free_electrons_eV": 3.18, "least_unscreened_plasma_energy_over_polarisations_eV": 2.46, "polarisation_of_plasmon_and_onset": "along b", "lowest_plasmon_eV": 18.22, "interband_onset_eV": null, "reflectance_percent": {"450 nm": 52, "550 nm": 50, "633 nm": 51, "650 nm": 51}, "permittivity_at_633_nm": {"ε1": 10, "ε2": 22}, "dip_in_reflectance": {"wavelength_nm": 400, "reflectance_percent": 49}, "interband_ε2": {"0.5 eV": 40, "0.75 eV": 35, "1 eV": 27, "1.25 eV": 28, "1.5 eV": 23, "2 eV": 22, "3 eV": 19, "5 eV": 16}, "colour_CIELAB": {"L*": 76, "a*": 0, "b*": -1, "C*": 1}, "sunlight_absorbed_by_an_opaque_piece_percent": 46, "daylight_through_a_10_nm_film_percent": 19, "width_of_hyperbolic_range_eV": 0.0, "absorption_of_a_small_sphere_in_water_um2_per_um3": {"400 to 700 nm": 9.6, "700 to 1350 nm": 4.4}, "mean_interband_ε2_from_800_to_2500_nm": 30}, "structure": {"cell": {"a": 3.672, "b": 3.675, "c": 14.073}, "sites": [["Ti", "2a", 0, 0, 0], ["Ti", "2b", 0.5, 0, 0.1983], ["Al", "2a", 0, 0, 0.3483], ["Ge", "2a", 0, 0, 0.6657], ["Ge", "2b", 0.5, 0, 0.5331], ["Ge", "2b", 0.5, 0, 0.8505]], "relaxed_in": "r²SCAN", "starting_structure": "a calculated one from the Materials Project"}, "ground_state": {"method": "r²SCAN", "program": "dft", "energy_above_hull_meV_per_atom": 0, "magnetic_order": "none"}, "notes_on_the_results": {"notes": ["The free electrons' plasma energy is 3.18 eV (2.8 along a, 4.1 along b and 2.5 along c). The plasmon is given for light polarised along b, where the crystal conducts best. That polarisation's ε₁ first rises through zero at 0.80 eV, but with an ε₂ of 19 that is too damped to count as a plasmon. The lowest zero that is sharp, or has little loss, is the plasmon at 18.22 eV.", "For light polarised along b, the ε₂ of the transitions between bands is already over 1 at 0.3 eV, the lowest energy that is looked at, so no onset is given. A clear window, in which it stays under 1 just above the plasmon, is looked for only where the plasmon lies under 5 eV.", "At 633 nm, depending on the polarisation, it reflects 47% along a, 50% along b and 55% along c, a contrast of 8 points.", "The absorption of a small sphere of it in water has no strong, clear peak between 0.5 and 5 eV, but rises to 33 μm² per μm³ by 5 eV. The sphere's plasmon needs ε₁ near −3.5 and a small ε₂.", "From 3.47 eV to 4.59 eV, ε₁ is negative for one polarisation and positive for another, and that is the widest of several such stretches. But to count as hyperbolic it has to be larger in size than ε₂ in both, and no such range is 0.05 eV wide. Within that stretch it comes nearest at 4.04 eV, where ε is 1.5 + 24i along a, −2.3 + 17i along b and 6.1 + 18i along c."]}, "run_times": {"this_property": ["r²SCAN single point with independent-particle optics (6 atoms, 630 k-points, 40 empty bands, k·p interpolation between the k-points): 18 min on 4 vCPUs (AMD EPYC)."]}}